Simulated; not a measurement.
{"formula": "LiNiO2", "space_group": "C2/m", "property": "effective masses", "method": {"name": "r²SCAN+U without spin–orbit coupling or phonons, as the bare bands' conductivity masses, averaged over each edge's carriers at 300 K", "program": "The DFT code and BoltzTraP2 26.3.1", "known_error": "We have no test on magnets, whose masses depend strongly on the functional and the U."}, "notes": ["A carrier's mass is the harmonic mean over directions.", "The distance to the next band is the least at one k-point, among the states within 0.1 eV of the edge.", "The moments are held in their order, which a real crystal may have lost at 300 K. Another order, even of nearly the same energy, can halve or double a heavy mass.", "These masses can depend strongly on the U, and with the same U two codes differed by a quarter in one of our tests. Real carriers in such a crystal may hop as small polarons, which are left out.", "The remaining notes are on the crystal's structure and ground state.", "In our tests on oxides, the gap in r²SCAN with a U missed measured ones by 0.5 eV on average, and was about as often too wide as too narrow.", "r²SCAN+U can choose the wrong magnetic order, or give one to a crystal that really has none.", "With a U, an order of the d orbitals can distort a crystal far more than it really does."], "caution": "Some of these results are doubtful; see the notes after them.", "values": {"electron_mass_mₑ": 2.5, "electron_masses_by_direction_mₑ": {"at 4° from [101]": 1.6, "along b": 2.1, "at 4° from [10−1]": 8.8}, "electron_density_of_states_mass_mₑ": 6.2, "effective_density_of_conduction_states_at_300_K_per_cm3": 3.9e+20, "distance_to_the_next_conduction_band_of_its_spin_eV": 1.48, "hole_mass_mₑ": 1.4, "hole_masses_by_direction_mₑ": {"at 19° from a": 0.81, "along b": 1.9, "at 19° from the normal to the ab plane": 2.6}, "hole_density_of_states_mass_mₑ": 2.3, "effective_density_of_valence_states_at_300_K_per_cm3": 8.8e+19, "distance_to_the_next_valence_band_of_its_spin_eV": 1.01}, "structure": {"cell": {"a": 5.126, "b": 2.774, "c": 5.091, "beta": 112.36}, "sites": [["Li", "2a", 0, 0, 0], ["Ni", "2d", 0, 0.5, 0.5], ["O", "4i", 0.2259, 0, 0.7264]], "relaxed_in": "r²SCAN+U (U = 2.4 eV on Ni)", "starting_structure": "a calculated one from the Materials Project"}, "ground_state": {"method": "r²SCAN+U", "program": "dft", "energy_above_hull_meV_per_atom": 6, "magnetic_order": "antiferromagnetic"}, "notes_on_the_results": {"notes": ["The gap of these bands, 0.58 eV, is well under HSE06's, 2.15, but HSE06 can overstate the gaps of such compounds, so either may be the nearer.", "The real crystal may be a metal, without these band edges.", "The magnetic cell is twice as large as the crystal's primitive cell. That folds the bands, so the next band can be the same one, brought from another wavevector.", "The remaining notes are on the crystal's structure and ground state.", "The crystal's relaxation began in space group R-3m with 4 atoms in the primitive cell, and didn't keep that symmetry."]}, "run_times": {"this_property": ["r²SCAN+U single point with band energies, 6 runs (8 atoms, 588 k-points, spin-polarised): from 10 s (bands at 1 k-point) to 15 s (bands at 320 k-points) on 16 vCPUs (AMD EPYC), summing to 74 s.", "BoltzTraP2, band interpolation and Boltzmann transport (8 atoms, 4 bands, 754 irreducible k-points): 16 s on 4 vCPUs (Intel Xeon).", "Together these used 21 vCPU-minutes."]}}